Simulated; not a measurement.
{"formula": "Ti2RhPd2", "space_group": "Cmcm", "property": "Bader charges", "method": {"name": "r²SCAN, with Bader's analysis of the density", "program": "our DFT code", "known_error": "In our tests on over 100 crystals, our DFT code's and VASP's mean charges of an element differed by 0.01 e in the median, and by about 0.3 e at most, in perchlorates, where our DFT code's match a calculation with all the electrons."}, "notes": ["A Bader charge is not an oxidation state: in a salt it's usually smaller, and in an alloy it also counts how the atoms share the space.", "Our own script averages the atoms' charges, and gives any maximum of the density on a bond between two like atoms of a non-metal or metalloid to those atoms.", "Electrons between the atoms, as in an electride, count as an atom's unless the density has a maximum there."], "structure": {"cell": {"a": 14.6, "b": 4.541, "c": 4.541}, "sites": [["Ti", "8g", 0.1053, 0.2494, 0.25], ["Rh", "4c", 0, 0.7483, 0.25], ["Pd", "8g", 0.1936, 0.7491, 0.25]], "relaxed_in": "r²SCAN", "starting_structure": "a calculated one, made by putting other elements into a structure from the Materials Project or the Crystallography Open Database and relaxing it with the learned potential PET-OMat"}, "values": {"mean_charges_e": {"Ti": 1.53, "Rh": -1.35, "Pd": -0.86}, "mean_basin_volumes_Å3": {"Ti": 9.5, "Rh": 20.6, "Pd": 17.8}}, "ground_state": {"method": "r²SCAN", "program": "our DFT code", "energy_above_hull_meV_per_atom": 14, "magnetic_order": "none"}, "notes_on_the_results": {"notes": ["The remaining notes are on the crystal's structure and ground state.", "The crystal's structure is within 0.1 Å of space group I4/mmm."]}, "run_times": {"this_property": ["Our DFT code, r²SCAN single point with Bader charges (10 atoms, 576 k-points): 34 s on 4 vCPUs (AMD EPYC)."]}}